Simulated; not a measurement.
{"formula": "HfNi5", "space_group": "F-43m", "property": "pair of antisites", "of": {"defect": "Hf and Ni on each other's sites", "charge": 0}, "method": {"name": "r²SCAN supercell, relaxed in a fixed cell", "program": "dft", "known_error": "It wasn't checked against measurement; in our tests larger cells changed it by up to 0.52 eV, and may change it by more where the two atoms aren't neighbours or leave their sites."}, "notes": ["Those differ slightly, which adds to the error of any difference between the runs, and can by itself fail a check.", "Two nearby atoms of unlike elements, from among Hf and Ni, were exchanged in a ferromagnetic supercell of 48 atoms that repeats every 9.4 Å, and all atoms were relaxed in the fixed cell.", "An element's sites are numbered in the order in which the structure lists them.", "The values leave out spin–orbit coupling.", "The remaining notes are on the crystal's structure and ground state.", "r²SCAN can give a metal moments that are too large, or that the real one lacks, and can choose the wrong order."], "caution": "The crystal's structure or ground state is in some doubt; see the notes after the results.", "structure": {"cell": {"a": 6.618}, "sites": [["Hf", "4a", 0, 0, 0], ["Ni", "4c", 0.25, 0.25, 0.25], ["Ni", "16e", 0.6237, 0.6237, 0.6237]], "relaxed_in": "r²SCAN", "starting_structure": "a calculated one from the Materials Project"}, "values": {"energy_to_exchange_two_nearby_atoms_eV": 2.02}, "ground_state": {"method": "r²SCAN", "program": "dft", "energy_above_hull_meV_per_atom": 19, "magnetic_order": "ferromagnetic"}, "notes_on_the_results": {"notes": ["The cheapest pair is Hf–Ni1 (2.87 Å), whose exchange takes 2.02 eV.", "The mean distance to the atoms that were nearest to each site goes from 2.78 to 2.74 Å with Ni on Hf's site (15 Ni and 1 Hf, which end at 2.59 to 2.80 Å) and from 2.77 to 2.81 Å with Hf on Ni1's site (13 Ni and 3 Hf, which end at 2.67 to 3.08 Å).", "The exchanged atoms' moments: Ni +0.8 μB, against +0.6 on its own site. Each is counted in a sphere whose size follows the atom's shortest bond, so part of a change can come from that. It changes the crystal's net moment by −0.15 μB.", "A learned potential (PET-OMat) gave DFT its first guess, and found no other low minimum by pushing the atoms around this pair, leaving aside any in which it goes back. A further pair was relaxed only with that potential, which puts Hf–Ni2 (2.75 Å) higher, though it can misrank them.", "The remaining notes are on the crystal's structure and ground state.", "Learned potentials relaxed some other structures of this formula and put them higher, and DFT didn't calculate them, so one may still be lower."]}, "run_times": {"this_property": ["The learned potential PET-OMat, relaxations of a supercell with an antisite pair (48 atoms, 2 defect positions): 27 s on 16 vCPUs (Intel Xeon).", "r²SCAN relaxation in a fixed cell, 2 runs (48 atoms, 3×3×3 k-mesh, spin-polarised): 6.0 min (7 steps) and 6.9 min (4 steps) on 4 vCPUs (Intel Xeon).", "r²SCAN single point (48 atoms, 3×3×3 k-mesh, spin-polarised): 2.9 min on 4 vCPUs (Intel Xeon 6975P-C).", "r²SCAN single point (48 atoms, 6×6×6 k-mesh, spin-polarised): 10 s on one H100 GPU.", "r²SCAN single point (6 atoms, 12×12×12 k-mesh, spin-polarised): 69 s on 4 vCPUs (Intel Xeon Platinum 8488C).", "r²SCAN single point (6 atoms, 6×6×6 k-mesh, spin-polarised): 6 s on 4 vCPUs (AMD EPYC 9R45).", "Together these used 75 vCPU-minutes and 10 s of an H100.", "Its runs, timed or not, include those on the perfect crystal."]}}